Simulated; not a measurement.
{"title": "The residual resistivity of NiSi (MnP type) with N between the sites, 3.1 for each 100 of all its sites", "composition, at.%": {"Ni": 48.5, "Si": 48.5, "N": 3.0}, "the perfect crystal": "NiSi (MnP type), Pnma (62)", "series": ["The residual resistivity of NiSi (MnP type) with N between the sites", "The residual resistivity of NiSi (MnP type) with defects, about 3 for each 100 of all the crystal's sites", "The residual resistivity of conductors with N between the sites, about 3 for each 100 of all the crystal's sites"], "method": "The Kubo–Greenwood formula, summed by our own script on the levels and velocities of plane-wave PAW DFT in VASP 6.6.1, in r²SCAN, PBEsol and LDA, all on structures that PBEsol relaxed at 520 eV on 2×2×2 k-points. Each method has one self-consistent run on each cell, on 8 other inequivalent k-points, at 400 eV, with a Gaussian smearing of 0.1 eV and the PBE PAW datasets N, Si and Ni. These cells have no spin, since PBEsol, begun with parallel moments, had kept none over 0.15 μB by the end of its relaxation, though its iterations can lose weak ones. A periodic cell conducts perfectly by itself, so each one's conductivity, as a mean over directions, was summed with an added scattering rate η of 0.1 to 0.5 eV (a Lorentzian's half width), and fitted to 1/(ρ + aη) + cη. The result is the cells' mean ρ, and the extrapolation is our own. The atoms are at rest, so it leaves out phonons, as well as grain boundaries, surfaces, spin–orbit coupling and localisation beyond the cell.", "structures found by": "Three supercells of different shapes each had 96 Ni and 96 Si sites. In each, 6 N atoms were put at random, but at least 2.45 Å apart, on images of one place. That place is the lowest that the learned potential PET-MAD found for a lone one, by relaxing it from 8 holes and points between neighbours. Each cell was shaken and relaxed on PET-MAD, and PBEsol then relaxed its atoms and its cell. The disorder is frozen in, and wasn't annealed. We didn't calculate whether the crystal would hold so much, or would hold it in this form, so a real film may instead have other defects, clusters or a second phase.", "our tests": "We compared about 680 of our results with about 3 defects for each 100 sites, in PBEsol, with the dilute limit by another method and program, which they needn't match exactly. In hosts with ample carriers, about 530 defects with no spin gave a median of 0.99 times that limit, with four fifths between 0.78 and 1.22 times, and all between 0.3 and 2.5. Another 70 weak scatterers, whose limit is under 5 µΩ·cm, gave 0.8 to 2.3 times, and 34 that were run with spin 0.2 to 1.9. In semimetals and other hosts with few carriers, 46 gave 0.1 to 3.3 times. That leaves out the cases that we call unresolved and ten whose guests lay in another place, and no larger amount was compared. The functionals share these errors, so their spread is no bound on them.", "lab check": "This method narrowly passed its lab check on crystals. r²SCAN (or PBEsol, for three with moments) was off by a factor of 1.32 on average, where our limit for passing is 1.35, against the measured residual resistivities of 21 crystals with 2 to 26% of vacancies or solutes. It gave 0.6 to 1.3 times the measured value, but 3.5 times for one nitride whose perfect crystal is unstable. It put in the right order all ten pairs that differ only in amount, and whose measured values differ by over 20%. None had interstitials or exchanged atoms, and none was of NiAl, TiN, Ru, Mo, Rh or Ir.", "doubts": ["Some of these results are doubtful; see the notes after them."], "results": {"r²SCAN": {"the residual resistivity, in µΩ·cm": 62.3, "the same from each cell alone, µΩ·cm": [42.5, 76.1, 68.4], "the same from η of 0.2 to 0.6 eV, µΩ·cm": 70.1, "the same for the perfect crystal, which should give zero, µΩ·cm": 0.9, "states at the Fermi level, per eV and atom": 0.27, "the perfect crystal's states there": 0.26}, "PBEsol": {"the residual resistivity, in µΩ·cm": 61.5, "the same from each cell alone, µΩ·cm": [41.1, 74.6, 68.7], "the same from η of 0.2 to 0.6 eV, µΩ·cm": 69.1, "the same for the perfect crystal, which should give zero, µΩ·cm": 0.9, "states at the Fermi level, per eV and atom": 0.29, "the perfect crystal's states there": 0.27}, "LDA": {"the residual resistivity, in µΩ·cm": 61.1, "the same from each cell alone, µΩ·cm": [41.0, 74.0, 68.3], "the same from η of 0.2 to 0.6 eV, µΩ·cm": 68.7, "the same for the perfect crystal, which should give zero, µΩ·cm": 0.9, "states at the Fermi level, per eV and atom": 0.29, "the perfect crystal's states there": 0.27}}, "the methods' range, as % of their mean": 2, "the resistivity over the number of defects for each 100 of all the sites, µΩ·cm": {"r²SCAN": 20, "PBEsol": 20, "LDA": 20}, "each element's rough share of the states at the Fermi level within the atoms' spheres, in r²SCAN, %": {"Ni": 81, "Si": 17, "N": 2}, "the relaxed cells, in PBEsol": {"density, g/cm³": 6.04, "the perfect crystal's density, g/cm³": 6.09, "swelling over the perfect crystal with as many sites, % by volume (unsure by 0.5 points or more)": 1.9, "a guest's mean number of host atoms within 1.25 times its distance from the second nearest": {"Si": 2.0, "Ni": 3.0}, "the largest principal strain of any cell against the perfect crystal, at equal volumes, % (unsure by up to 2 points)": 4.6, "rms move of the atoms from their sites, Å": 0.12, "shortest and typical distance from an atom of the first element to the nearest of the second, Å": {"N–N": [2.8, 4.41], "N–Ni": [1.87, 1.9], "N–Si": [1.71, 1.73], "Ni–Ni": [2.52, 2.6], "Ni–Si": [2.17, 2.27], "Si–Si": [2.52, 2.66]}}, "the first cell": {"vectors, Å": [[-0.008, 6.946, -10.975], [-10.146, -6.932, -5.486], [-10.145, 6.94, 5.476]], "atoms, Å": [["N", -10.31, 0.91, -3.52], ["N", -12.93, 4.46, -4.72], ["N", -15.44, 4.31, -3.5], ["N", -4.86, -0.9, -1.92], ["N", -15.05, -0.9, -1.94], ["N", -9.95, 6.07, 3.55], ["Si", -14.29, 0.75, -5.07], ["Si", -13.6, 2.6, -2.21], ["Si", -11.03, 2.62, -0.56], ["Si", -12.03, 0.84, -3.29], ["Si", -14.29, 0.9, 0.52], ["Si", -13.57, 9.52, -7.8], ["Si", -11.04, 9.44, -5.94], ["Si", -11.79, 7.8, -8.81], ["Si", -14.31, 4.23, -10.4], ["Si", -13.61, 6.09, -7.79], ["Si", -11.08, 6.14, -6.02], ["Si", -11.81, 4.32, -8.8], ["Si", -14.6, 4.34, -5.04], ["Si", -13.57, 6.27, -2.18], ["Si", -11.08, 6.11, -0.49], ["Si", -11.81, 4.45, -3.3], ["Si", -14.29, 4.4, 0.52], ["Si", -3.14, -0.86, -2.14], ["Si", -11.05, 13.02, -6.02], ["Si", -11.78, 4.26, 2.22], ["Si", -14.33, 7.89, -5.07], ["Si", -3.44, 2.64, -7.71], ["Si", -11.03, 9.62, -0.52], ["Si", -11.74, 7.92, -3.13], ["Si", -9.2, -2.63, -5.01], ["Si", -8.43, -0.95, -2.2], ["Si", -6.02, 6.09, -11.52], ["Si", -6.68, -2.64, -3.23], ["Si", -9.27, 0.89, -10.49], ["Si", -8.55, 2.63, -7.7], ["Si", -6.02, 2.68, -5.99], ["Si", -6.74, 0.93, -8.67], ["Si", -9.21, 0.88, -4.92], ["Si", -8.57, 2.69, -2.24], ["Si", -6.01, 2.66, -0.5], ["Si", -6.8, 0.98, -3.28], ["Si", -9.25, 0.84, 0.5], ["Si", -8.52, 9.48, -7.77], ["Si", -5.98, 9.4, -5.92], ["Si", -6.7, 7.79, -8.76], ["Si", -9.24, 4.32, -10.44], ["Si", -8.52, 6.08, -7.78], ["Si", -5.98, 6.06, -5.99], ["Si", -6.72, 4.35, -8.76], ["Si", -9.28, 4.46, -5.07], ["Si", -8.55, 6.07, -2.26], ["Si", -6.02, 6.06, -0.49], ["Si", -6.73, 4.38, -3.23], ["Si", -9.28, 4.33, 0.49], ["Si", -8.23, 6.02, 3.34], ["Si", -16.14, 6.04, -11.5], ["Si", -6.72, 4.22, 2.24], ["Si", -9.24, 7.82, -5.01], ["Si", -8.48, 9.54, -2.2], ["Si", -16.16, 2.52, -6.11], ["Si", -6.73, 7.75, -3.23], ["Si", -9.26, 7.8, 0.52], ["Si", -18.65, 2.64, -2.26], ["Si", -16.08, 2.72, -0.5], ["Si", -16.93, 0.92, -3.26], ["Si", -9.21, 11.2, -4.96], ["Si", -18.65, 6.08, -7.78], ["Si", -16.14, 6.17, -6.04], ["Si", -16.85, 4.33, -8.76], ["Si", -4.17, 0.97, -4.96], ["Si", -3.47, 2.67, -2.28], ["Si", -11.04, -4.24, -5.94], ["Si", -1.65, 1.01, -3.28], ["Si", -4.15, 0.92, 0.48], ["Si", -13.59, 2.53, -13.23], ["Si", -11.03, 2.53, -11.47], ["Si", -11.78, 0.86, -14.25], ["Si", -4.14, 4.27, -10.45], ["Si", -3.45, 6.07, -7.8], ["Si", -11.04, -0.86, -11.49], ["Si", -1.63, 4.35, -8.77], ["Si", -4.18, 4.37, -5.03], ["Si", -13.57, -0.88, -7.75], ["Si", -11.07, -0.93, -5.95], ["Si", -11.76, -2.56, -8.71], ["Si", -14.36, -2.64, -5.0], ["Si", -13.33, -0.98, -2.12], ["Si", -11.04, 6.01, -11.44], ["Si", -11.76, -2.69, -3.18], ["Si", -14.3, 0.83, -10.49], ["Si", -13.57, 2.53, -7.72], ["Si", -11.05, 2.63, -6.08], ["Si", -11.74, 0.83, -8.71], ["Si", -9.21, -6.02, -4.96], ["Si", -8.51, 2.6, -13.22], ["Si", -6.02, 2.53, -11.42], ["Si", -16.86, 7.82, -8.8], ["Si", -9.23, -2.55, -10.52], ["Si", -8.51, -0.8, -7.7], ["Si", -5.99, -0.76, -5.93], ["Si", -17.15, 4.38, -3.31], ["Ni", -15.17, 1.06, -1.66], ["Ni", -12.77, 2.51, -4.47], ["Ni", -10.24, 2.88, -3.89], ["Ni", -12.56, 0.87, -1.04], ["Ni", -15.18, 7.83, -7.29], ["Ni", -12.73, 2.61, 0.95], ["Ni", -10.21, 2.57, 1.66], ["Ni", -12.64, 7.82, -6.59], ["Ni", -15.16, 4.36, -7.2], ["Ni", -12.78, 6.06, -10.01], ["Ni", -10.22, 6.06, -9.27], ["Ni", -12.62, 4.32, -6.65], ["Ni", -15.11, 4.53, -1.63], ["Ni", -12.72, 6.4, -4.37], ["Ni", -10.22, 6.14, -3.79], ["Ni", -12.64, 4.39, -1.12], ["Ni", -5.02, 4.09, -12.61], ["Ni", -12.76, 6.11, 1.09], ["Ni", -10.26, 6.08, 1.67], ["Ni", -12.58, 11.19, -6.52], ["Ni", -5.04, 0.95, -7.14], ["Ni", -12.72, 9.53, -4.44], ["Ni", -10.17, 9.52, -3.73], ["Ni", -12.6, 7.92, -0.94], ["Ni", -10.07, 4.3, -12.63], ["Ni", -7.66, -0.87, -4.41], ["Ni", -5.15, -0.74, -3.8], ["Ni", -7.54, 4.29, -11.97], ["Ni", -10.09, 0.84, -7.11], ["Ni", -7.7, 2.59, -9.92], ["Ni", -5.14, 2.6, -9.22], ["Ni", -7.58, 0.93, -6.48], ["Ni", -10.03, 0.76, -1.63], ["Ni", -7.72, 2.71, -4.47], ["Ni", -5.16, 2.69, -3.8], ["Ni", -7.57, 0.89, -1.07], ["Ni", -10.1, 7.79, -7.26], ["Ni", -7.7, 2.57, 1.0], ["Ni", -5.13, 2.57, 1.7], ["Ni", -7.56, 7.78, -6.54], ["Ni", -10.13, 4.4, -7.25], ["Ni", -7.67, 6.08, -9.97], ["Ni", -5.12, 6.07, -9.37], ["Ni", -7.58, 4.38, -6.56], ["Ni", -10.14, 4.39, -1.71], ["Ni", -7.68, 6.08, -4.48], ["Ni", -5.13, 6.06, -3.79], ["Ni", -7.59, 4.37, -1.01], ["Ni", -10.09, 11.03, -7.14], ["Ni", -7.71, 6.03, 1.09], ["Ni", -15.35, -0.88, -3.83], ["Ni", -7.52, 11.15, -6.5], ["Ni", -10.07, 7.84, -1.66], ["Ni", -7.65, 9.49, -4.41], ["Ni", -15.27, 2.53, -9.2], ["Ni", -7.58, 7.75, -1.02], ["Ni", -20.24, 1.11, -1.68], ["Ni", -17.85, 2.6, -4.54], ["Ni", -15.27, 2.34, -3.93], ["Ni", -17.66, 0.94, -1.03], ["Ni", -10.08, 11.31, -1.77], ["Ni", -17.82, 6.07, -9.99], ["Ni", -15.28, 6.05, -9.35], ["Ni", -17.67, 4.37, -6.53], ["Ni", -5.06, 1.08, -1.73], ["Ni", -2.59, 2.72, -4.49], ["Ni", -10.19, -4.27, -9.3], ["Ni", -2.45, 0.98, -1.04], ["Ni", -5.02, 7.74, -7.24], ["Ni", -12.73, -4.32, -4.45], ["Ni", -10.18, -4.34, -3.75], ["Ni", -12.63, 0.83, -12.03], ["Ni", -5.03, 4.37, -7.25], ["Ni", -2.6, 6.08, -10.01], ["Ni", -10.19, -0.87, -14.84], ["Ni", -2.48, 4.38, -6.55], ["Ni", -5.04, 4.38, -1.72], ["Ni", -12.71, -0.87, -9.96], ["Ni", -10.18, -0.86, -9.26], ["Ni", -12.65, -2.6, -6.51], ["Ni", -15.19, 4.06, -12.58], ["Ni", -12.78, -1.0, -4.4], ["Ni", -10.17, -1.07, -3.76], ["Ni", -12.61, 4.2, -11.93], ["Ni", -15.16, 0.78, -7.23], ["Ni", -12.72, 2.51, -9.93], ["Ni", -10.21, 2.59, -9.23], ["Ni", -12.58, 0.81, -6.5], ["Ni", -10.09, 0.84, -12.72], ["Ni", -7.64, -4.31, -4.47], ["Ni", -15.26, 2.63, 1.67], ["Ni", -7.58, 0.88, -12.04], ["Ni", -10.06, -2.56, -7.22], ["Ni", -7.69, -0.76, -9.96], ["Ni", -15.28, 6.33, -3.8], ["Ni", -7.51, -2.56, -6.54]]}, "notes_on_the_results": {"doubts": ["In r²SCAN, PBEsol and LDA the cells differ so much that the value is over 15% unsure.", "A cell changed its shape by 5%, which a film's surroundings might not allow."]}, "run_times": ["relaxations with the learned potential PET-MAD, and not DFT, 5 runs (57 to 198 atoms): 35 to 63 s each on 4 vCPUs (AMD EPYC).", "PBEsol test for moments, in VASP, 4 runs (192 to 198 atoms): 892 to 2,544 s each on 32 vCPUs (AMD EPYC, Intel Xeon).", "PBEsol relaxation, in VASP, 5 runs (192 to 198 atoms): 632 to 6,650 s each on 32 vCPUs (AMD EPYC).", "r²SCAN single point with optical matrix elements, in VASP, 6 runs (192 to 198 atoms): 1,373 to 2,947 s each on 32 vCPUs (AMD EPYC, Intel Xeon).", "PBEsol single point with optical matrix elements, in VASP, 6 runs (192 to 198 atoms): 1,057 to 1,792 s each on 32 vCPUs (AMD EPYC, Intel Xeon).", "LDA single point with optical matrix elements, in VASP, 6 runs (192 to 198 atoms): 983 to 1,955 s each on 32 vCPUs (AMD EPYC, Intel Xeon)."]}